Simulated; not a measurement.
{"formula": "Y3GaS6", "space_group": "Cmc2_1", "property": "second-order optical susceptibility", "method": {"name": "r²SCAN perturbation theory to third order, for the electrons at low frequency with the ions held", "program": "The DFT code, with our own scripts for the figures over directions", "known_error": "In our tests on 17 crystals with gaps over 1.5 eV in r²SCAN, a main entry was typically 15% from the one measured with infrared light and at worst 3 times it, in NaNO₂, and small entries were far rougher."}, "notes": ["The response has local fields but no excitons, and keeps r²SCAN's own gap, which is about 2.6 eV on its k-mesh, though a mesh can miss the band edges.", "d is half of χ⁽²⁾, in Voigt's notation with x, y and z along a, b and c. Symmetry, and Kleinman's at low frequency, gives the entries that aren't listed, and all change sign in the inverted crystal.", "A powder's d is Kurtz and Perry's root mean square over orientations, which ignores phase matching. The largest d is a size, without its sign.", "The remaining notes are on the crystal's structure and ground state.", "The gap in r²SCAN is typically 20 to 30% too narrow, by our tests."], "structure": {"cell": {"a": 10.694, "b": 13.287, "c": 6.451}, "sites": [["Y", "4a", 0, 0.0984, 0], ["Y", "8b", 0.185, 0.4002, 0.0875], ["Ga", "4a", 0, 0.2996, 0.6251], ["S", "4a", 0, 0.2832, 0.2758], ["S", "4a", 0, 0.459, 0.7691], ["S", "8b", 0.1626, 0.03, 0.2928], ["S", "8b", 0.1647, 0.2331, 0.8025]], "relaxed_in": "r²SCAN", "starting_structure": "a calculated one from the Materials Project"}, "values": {"powder_d_pm_per_V": 6.67, "largest_d_with_pump_and_harmonic_polarised_alike_pm_per_V": 9.89, "light_polarised_for_that_d": "along c", "d_pm_per_V": {"d33": -9.89, "d32": 7.26, "d31": 6.1}, "refractive_indices_for_light_polarised": {"along a": 2.437, "along b": 2.404, "along c": 2.465}, "miller_ratio_pm_per_V": 0.056}, "ground_state": {"method": "r²SCAN", "program": "dft", "energy_above_hull_meV_per_atom": 0, "magnetic_order": "none"}, "notes_on_the_results": {"notes": ["Miller's ratio is the powder's d over the cube of the mean linear susceptibility. The run bounds its own numerical error at 0.01 pm/V in an entry of d."]}, "run_times": {"this_property": ["r²SCAN DFPT Raman tensors and χ⁽²⁾ with their ground state (20 atoms, 36 k-points, further k-points of its own for the field's response): 3.9 min on 16 vCPUs (AMD EPYC)."]}}